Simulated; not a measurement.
{"film": "amorphous SiO₂ of low density", "gas": "CH₄", "method": "Plane-wave PAW DFT in VASP 6.6.1, at Γ, in fixed periodic cells with one neutral molecule or atom of the gas. The learned potential PET-MAD-S 1.6, with D3, proposed the sites and paths, and chose the optimiser's steps. Any structure here was then relaxed on r²SCAN+rVV10's own forces, with a cutoff of 400 eV and VASP's standard PAW datasets for most non-metals. Those settings also gave the vibrations, and leave multiple bonds such as N₂'s about 1% too long. Energies are single points at those structures, with more accurate datasets and a cutoff of 600 eV, in r²SCAN+rVV10, rev-vdW-DF2, PBE0-D3(BJ) and r²SCAN. The last lacks long-range dispersion, and any of them may prefer another site or path than the first's. Spin is assumed to be absent. Energies have no zero-point or thermal term, unless they say so.", "cells": "The film is modelled by 5 periodic cells, with no surface, which were chosen from 12 for a low energy and a wide gap. Each was built from chosen groups, with no dangling bond, by Wooten, Winer and Weaire's bond switching on our own rough springs, at a chosen 1.8 g/cm³, so its chemistry is assumed, and a deposited film has more defects. The learned potential PET-MAD-S 1.6 then relaxed each, with or without a brief anneal, and kept whichever of 60 or more local disturbances lowered it, and r²SCAN+rVV10 relaxed it to zero stress. This case tried 5 of them, with their atoms relaxed again in VASP.", "check_against_measurements": "This case has no verdict of its own. r²SCAN+rVV10's medians, with zero-point energy, were compared with measurements by marks that were set beforehand. Plain, melt-quenched amorphous SiO₂ passes, against silica glass. For He, Ne, H₂, O₂, Ar and N₂ the barriers to diffusion are off by 0.11 eV (14%) on average, and the permeabilities, at 200 to 1,000 °C, by a factor of 5. With Kr too, the permeabilities' activation energies are off by 0.16 eV (19%). Ar's barriers are too high, and O₂'s and N₂'s too low. SiO₂ of ordinary density that was built by bond switching is too open: its permeabilities are about 30 times too high, and their activation energies just miss their mark of 25%. A looser set of four barriers to diffusion, whose real films may differ from these cells, is off by 44%, and misses its mark of 35%. He's in amorphous ZrSiO₄ is within 1%, and water's is too low by under 10% in SiO₂ and by about a quarter in porous SiCOH, but H₂'s in hydrogenated carbon is six times too high. Against membranes that probably have pores or defects, with no mark, the activation energies of He and H₂ in SiC:H are six to eight times too high, and in the most methylated SiCOH, He's is about 20% too high and CO₂'s a third of the measured one. So a deposited film may pass a gas far more easily than these cells do.", "known_errors": "These are of the barrier to permeation in r²SCAN+rVV10, with percentages of the values' mean size. A case's cells scatter by 0.42 eV (37%) on average, as a standard deviation, so a median of five is itself rough. In cells of 22 films, nearly all of light elements, eight k-points or single points in a second code (our DFT code) each moved it by under 0.01 eV (under 1%) on average. Relaxing at the final settings moved it by 0.02 eV (1%), mostly through one cell that fell by a fifth. In the learned potential, eight copies of the cell with one molecule lowered it by 0.04 eV (3%) on average, and by up to 0.12 eV, in the 20 that converged. A harder search from another seed gave the same value, to 0.03 eV, in 24 of 28 cells, a lower one in two, a higher one in one, and no path in one. ", "film_alone": {"atoms_in_a_cell": {"Si": 36, "O": 72}, "density_g_per_cm3": 1.95, "median_gap_at_Γ_eV": {"r²SCAN+rVV10": 6.31, "rev-vdW-DF2": 5.48, "PBE0-D3(BJ)": 8.24, "r²SCAN": 6.42}}, "definitions": "A cell's path is the lowest that was found on which the gas can go on without end, in any one direction, through the periodic film. A window is a narrow place between two voids, and a top is a maximum of the energy along a path. The barrier to permeation is the highest top's energy minus the free gas's, and is negative where the whole path lies below that. The barrier to diffusion is that top's energy minus the cell's lowest site's, for a gas that has come to equilibrium among the sites. The gas has to stay whole, with no new covalent bond, though it may bind to a metal's ion, and H₂O, NH₃, HF and H₂ to any cation. Nothing here includes pinholes, cracks, grain boundaries, pores wider than a cell or transport after a reaction, any of which can carry far more in a real film. The potential searched the windows, dropping any hop in which the gas reacts, and it alone shows that a path joins up. DFT converged those of its tops that could be the highest, and their rivals, and then relaxed to both sides of the highest. A ring is a loop of the film's bonds at that top. The gas is followed in straight lines from the top to the minima on both sides, and may cross the smallest ring well before or after the top, which counts only if that ring is still whole. A larger ring is also named if one was found around the gas at the top. A top's lowest vibration is taken for the one along the path, and is left out. The gas's vibrations are harmonic, with the film held. One whose force constant is negative or under 0.05 eV/Å² is listed as soft, and is raised to that wherever it's used. The film's strain energy is that of its atoms as they stand, with the gas taken away, minus the relaxed film's. Two of the film's atoms count as bonded up to 0.33 Å beyond their covalent radii's sum, but not a metal to a metal, Si or Ge, nor two cations that only share an edge. A bond is listed as broken or made only if their distance also changes by more than 0.5 Å.", "cells_with_a_value": 5, "median_barrier_to_permeation_eV": {"r²SCAN+rVV10": 0.09, "rev-vdW-DF2": 0.19, "PBE0-D3(BJ)": 0.09, "r²SCAN": 0.33}, "methods_with_dispersion_agree_on_that": {"on_the_sign": true, "spread_eV": 0.1, "as_a_percent_of_r²SCAN+rVV10's": 111}, "median_barrier_to_diffusion_eV": {"r²SCAN+rVV10": 0.43, "rev-vdW-DF2": 0.52, "PBE0-D3(BJ)": 0.45, "r²SCAN": 0.46}, "r²SCAN+rVV10's_medians_with_the_gas's_zero-point_energy_eV": {"permeation": 0.16, "diffusion": 0.47}, "rough_permeability": {"about": "By transition-state theory at each cell's highest top alone: (kT/h) × (q_top/q_gas) × exp(−E/kT) × L²/(3V) ÷ RT. E is the barrier to permeation with no zero-point energy, L the path's repeat and V the cell's volume. q_top is the partition function of the gas's vibrations there, less the lowest, and q_gas the free ideal gas's in a unit volume, both from the bottoms of their wells. Every method takes r²SCAN+rVV10's vibrations. For a dilute gas, the flux through a film is this times the difference in pressure, divided by the thickness. It leaves out other paths and tops, tunnelling, the film's own motion and any change in the film on heating. It's therefore uncertain by a power of ten at best, and by many where the barrier is high, the film is cold or the cells differ.", "median_log10_of_mol_per_m_s_Pa": {"25 °C": {"r²SCAN+rVV10": -17.1, "rev-vdW-DF2": -18.8, "PBE0-D3(BJ)": -17.1, "r²SCAN": -21.0}, "200 °C": {"r²SCAN+rVV10": -16.0, "rev-vdW-DF2": -17.1, "PBE0-D3(BJ)": -16.0, "r²SCAN": -18.5}, "400 °C": {"r²SCAN+rVV10": -15.4, "rev-vdW-DF2": -16.2, "PBE0-D3(BJ)": -15.4, "r²SCAN": -17.1}, "900 °C": {"r²SCAN+rVV10": -14.6, "rev-vdW-DF2": -15.0, "PBE0-D3(BJ)": -14.6, "r²SCAN": -15.6}}, "r²SCAN+rVV10's_in_each_cell": {"25 °C": [-17.1, -15.0, -18.7, -31.1, -16.0], "200 °C": [-16.0, -14.7, -17.0, -25.1, -15.4], "400 °C": [-15.4, -14.4, -16.0, -22.0, -14.9], "900 °C": [-14.6, -13.9, -14.9, -18.7, -14.4]}}, "by_cell": {"cell 1": {"search": "The potential tried 69 windows and relaxed 19 hops among 58 sites, in 11,380 force calls. The path repeats after 12.0 Å. DFT was run at 1 of its 5 tops, and at 1 of rival paths.", "highest_top": {"energy_above_the_free_gas_eV": {"r²SCAN+rVV10": 0.09, "rev-vdW-DF2": 0.19, "PBE0-D3(BJ)": 0.09, "r²SCAN": 0.33}, "r²SCAN+rVV10": {"it_is": "a converged saddle", "zero-point_energy_above_the_free_gas's_eV": 0.07, "gas's_wavenumbers_per_cm": ["soft", 140, 230, 250, 300, 1310, 1320, 1320, 1540, 1540, 3030, 3130, 3170, 3250], "gas's_bonds_Å": [1.08, 1.087, 1.091, 1.092], "nearest_contacts_Å": "H···O 2.31, H···O 2.37, H···O 2.47, H···O 2.56, H···O 2.63, H···Si 2.76", "gas's_Bader_charge": 0.01, "from_its_centre_to_the_untouched_film's_nearest_atom_Å": 2.62, "film's_largest_move_Å": "O 0.22", "film's_strain_energy_eV": 0.1, "film's_bonds_changed": "none", "gas's_atoms_from_its_centre_Å": "C 0.00 0.00 0.00; H -0.61 -0.07 0.90; H -0.33 -0.75 -0.72; H 1.03 -0.18 0.25; H -0.10 0.99 -0.43", "film's_atoms_within_4_Å_of_that_centre": "O -2.44 1.25 -0.76; O 1.97 -1.33 -1.83; O 2.38 -2.02 0.65; O -1.67 2.24 1.55; O 1.97 -0.19 2.54; Si -2.94 1.78 0.67; O 0.66 2.05 2.82; O 0.64 0.12 -3.53; Si -3.07 0.35 -1.94; O -1.98 0.46 -3.12; Si 2.91 -2.18 -0.87; Si 3.02 -1.19 1.88; O -3.60 0.44 1.29; Si -0.93 2.32 2.97; Si 2.04 -0.60 -3.26"}}, "barrier_to_diffusion_eV": {"r²SCAN+rVV10": 0.43, "rev-vdW-DF2": 0.52, "PBE0-D3(BJ)": 0.45, "r²SCAN": 0.46}, "the_step_across_that_top_in_r²SCAN+rVV10": {"gas's_move_Å": 5.4, "film's_largest_move_Å": 0.1, "smallest_ring_found_that_the_gas_passes_through": "Si₈O₈", "top_above_the_minima_on_its_two_sides,_at_the_relaxations'_settings_eV": [0.42, 0.44]}}, "cell 2": {"search": "The potential tried 71 windows and relaxed 14 hops among 64 sites, in 11,485 force calls. The path repeats after 12.5 Å. DFT was run at 1 of its 4 tops, and at 0 of rival paths.", "highest_top": {"energy_above_the_free_gas_eV": {"r²SCAN+rVV10": -0.01, "rev-vdW-DF2": 0.03, "PBE0-D3(BJ)": -0.03, "r²SCAN": 0.2}, "r²SCAN+rVV10": {"it_is": "a converged saddle", "zero-point_energy_above_the_free_gas's_eV": 0.06, "gas's_wavenumbers_per_cm": ["soft", 120, 210, 250, 260, 1310, 1320, 1320, 1540, 1550, 3030, 3130, 3160, 3200], "gas's_bonds_Å": [1.085, 1.089, 1.089, 1.093], "nearest_contacts_Å": "H···O 2.42, H···O 2.46, H···O 2.50, H···O 2.54, H···O 2.79, H···O 2.94", "gas's_Bader_charge": 0.0, "from_its_centre_to_the_untouched_film's_nearest_atom_Å": 2.79, "film's_largest_move_Å": "O 0.43", "film's_strain_energy_eV": 0.08, "film's_bonds_changed": "none", "gas's_atoms_from_its_centre_Å": "C 0.00 0.00 0.00; H 0.48 0.70 0.67; H -0.70 0.52 -0.65; H -0.54 -0.74 0.58; H 0.76 -0.49 -0.61", "film's_atoms_within_4_Å_of_that_centre": "O -0.95 -2.66 -0.90; O -0.79 2.74 0.98; O 1.68 -2.80 -0.11; O 2.89 1.33 0.86; O -2.21 0.98 2.29; O 1.40 3.10 -0.42; Si 0.29 -3.57 -0.39; Si -2.25 2.44 1.57; Si -0.04 3.70 -0.08; O -3.64 0.20 -0.86; O -2.46 -1.41 -2.62"}}, "barrier_to_diffusion_eV": {"r²SCAN+rVV10": 0.28, "rev-vdW-DF2": 0.32, "PBE0-D3(BJ)": 0.29, "r²SCAN": 0.3}, "the_step_across_that_top_in_r²SCAN+rVV10": {"gas's_move_Å": 5.4, "film's_largest_move_Å": 0.1, "smallest_ring_found_that_the_gas_passes_through": "Si₁₀O₁₀", "top_above_the_minima_on_its_two_sides,_at_the_relaxations'_settings_eV": [0.25, 0.28]}}, "cell 3": {"search": "The potential tried 71 windows and relaxed 21 hops among 59 sites, in 17,746 force calls. The path repeats after 12.1 Å. DFT was run at 1 of its 5 tops, and at 1 of rival paths.", "highest_top": {"energy_above_the_free_gas_eV": {"r²SCAN+rVV10": 0.19, "rev-vdW-DF2": 0.26, "PBE0-D3(BJ)": 0.17, "r²SCAN": 0.41}, "r²SCAN+rVV10": {"it_is": "a converged saddle", "zero-point_energy_above_the_free_gas's_eV": 0.07, "gas's_wavenumbers_per_cm": ["soft", 110, 230, 280, 310, 1310, 1310, 1340, 1540, 1550, 3050, 3150, 3180, 3190], "gas's_bonds_Å": [1.086, 1.086, 1.089, 1.089], "nearest_contacts_Å": "H···O 2.38, H···O 2.39, H···O 2.47, H···O 2.58, H···Si 2.62, H···O 2.82", "gas's_Bader_charge": 0.01, "from_its_centre_to_the_untouched_film's_nearest_atom_Å": 2.6, "film's_largest_move_Å": "O 0.33", "film's_strain_energy_eV": 0.15, "film's_bonds_changed": "none", "gas's_atoms_from_its_centre_Å": "C 0.00 0.00 0.00; H 0.49 0.76 0.61; H -1.00 -0.18 0.40; H 0.60 -0.91 0.04; H -0.07 0.34 -1.03", "film's_atoms_within_4_Å_of_that_centre": "O 0.17 2.71 -0.81; O -0.93 -2.53 1.14; O 2.22 1.36 -1.65; O 1.64 -3.01 0.43; O -1.49 2.88 1.21; Si 0.09 -3.46 0.30; Si 1.72 2.84 -1.20; Si -0.85 3.65 -0.03; Si -2.34 -2.26 1.89; O -2.83 1.02 2.34; O -0.32 -3.59 -1.29; O -3.39 -1.58 0.89"}}, "barrier_to_diffusion_eV": {"r²SCAN+rVV10": 0.49, "rev-vdW-DF2": 0.54, "PBE0-D3(BJ)": 0.48, "r²SCAN": 0.48}, "the_step_across_that_top_in_r²SCAN+rVV10": {"gas's_move_Å": 4.8, "film's_largest_move_Å": 0.0, "smallest_ring_found_that_the_gas_passes_through": "Si₉O₉", "top_above_the_minima_on_its_two_sides,_at_the_relaxations'_settings_eV": [0.47, 0.48]}}, "cell 4": {"search": "The potential tried 72 windows and relaxed 55 hops among 59 sites, in 39,732 force calls. The path repeats after 17.0 Å. DFT was run at 1 of its 4 tops, and at 3 of rival paths.", "highest_top": {"energy_above_the_free_gas_eV": {"r²SCAN+rVV10": 0.86, "rev-vdW-DF2": 0.84, "PBE0-D3(BJ)": 0.87, "r²SCAN": 1.12}, "r²SCAN+rVV10": {"it_is": "a converged saddle", "zero-point_energy_above_the_free_gas's_eV": 0.11, "gas's_wavenumbers_per_cm": [190, 260, 340, 340, 470, 1330, 1340, 1340, 1550, 1570, 3040, 3150, 3170, 3230], "gas's_bonds_Å": [1.081, 1.087, 1.088, 1.09], "nearest_contacts_Å": "H···O 2.31, H···O 2.34, H···O 2.37, H···O 2.45, H···O 2.46, H···O 2.62", "gas's_Bader_charge": 0.02, "from_its_centre_to_the_untouched_film's_nearest_atom_Å": 2.07, "film's_largest_move_Å": "O 1.63", "film's_strain_energy_eV": 0.64, "part_of_that_which_stays_once_the_film_is_relaxed_without_the_gas_eV": 0.31, "film's_bonds_changed": "none", "gas's_atoms_from_its_centre_Å": "C 0.00 0.00 0.00; H 0.53 0.05 0.95; H 0.66 0.26 -0.83; H -0.84 0.69 0.02; H -0.34 -1.01 -0.14", "film's_atoms_within_4_Å_of_that_centre": "O -2.58 -0.54 -1.02; O -1.89 -1.52 1.50; O 1.65 2.32 -0.36; O 1.75 -2.30 0.05; O 2.94 0.12 0.54; O -0.43 2.70 -1.62; Si -3.04 -1.10 0.43; Si 2.79 1.71 0.60; Si 0.40 3.33 -0.43; Si 3.13 -1.47 0.29; O -0.38 3.37 0.98; Si -2.84 -1.17 -2.49; O 2.49 2.26 2.10"}}, "barrier_to_diffusion_eV": {"r²SCAN+rVV10": 1.13, "rev-vdW-DF2": 1.09, "PBE0-D3(BJ)": 1.17, "r²SCAN": 1.21}, "the_step_across_that_top_in_r²SCAN+rVV10": {"gas's_move_Å": 4.1, "film's_largest_move_Å": 1.3, "smallest_ring_found_that_the_gas_passes_through": "Si₉O₉", "larger_ring_found_around_the_gas_at_the_top": "Si₁₀O₁₀", "top_above_the_minima_on_its_two_sides,_at_the_relaxations'_settings_eV": [0.52, 0.69]}}, "cell 5": {"search": "The potential tried 72 windows and relaxed 32 hops among 70 sites, in 19,751 force calls. The path repeats after 12.3 Å. DFT was run at 2 of its 7 tops, and at 3 of rival paths.", "highest_top": {"energy_above_the_free_gas_eV": {"r²SCAN+rVV10": 0.03, "rev-vdW-DF2": 0.07, "PBE0-D3(BJ)": 0.03, "r²SCAN": 0.25}, "r²SCAN+rVV10": {"it_is": "a converged saddle", "zero-point_energy_above_the_free_gas's_eV": 0.07, "gas's_wavenumbers_per_cm": [130, 170, 170, 240, 340, 1310, 1310, 1330, 1540, 1550, 3030, 3130, 3170, 3210], "gas's_bonds_Å": [1.084, 1.087, 1.092, 1.092], "nearest_contacts_Å": "H···O 2.24, H···O 2.46, H···O 2.59, H···O 2.64, H···Si 2.67, H···O 2.82", "gas's_Bader_charge": 0.01, "from_its_centre_to_the_untouched_film's_nearest_atom_Å": 2.62, "film's_largest_move_Å": "O 0.22", "film's_strain_energy_eV": 0.1, "film's_bonds_changed": "none", "gas's_atoms_from_its_centre_Å": "C 0.00 0.00 0.00; H -0.22 0.62 -0.86; H -0.46 0.43 0.89; H 1.08 -0.05 0.14; H -0.40 -0.99 -0.19", "film's_atoms_within_4_Å_of_that_centre": "O 1.05 2.63 -0.23; O 1.41 -0.36 -2.69; O -1.88 -1.70 1.82; O -0.90 -3.17 -0.30; O -1.72 2.99 -0.53; Si -1.17 -3.07 1.29; Si -0.27 3.53 0.05; O 1.18 -2.87 -1.87; Si 2.38 2.57 -1.16; O -0.15 -1.04 3.62; O 3.43 1.38 -0.78; O 0.27 -3.24 1.99; Si -1.71 -1.07 3.31; Si 1.71 -1.92 -3.04"}}, "barrier_to_diffusion_eV": {"r²SCAN+rVV10": 0.31, "rev-vdW-DF2": 0.36, "PBE0-D3(BJ)": 0.35, "r²SCAN": 0.35}, "the_step_across_that_top_in_r²SCAN+rVV10": {"gas's_move_Å": 4.8, "film's_largest_move_Å": 0.1, "smallest_ring_found_that_the_gas_passes_through": "Si₉O₉", "top_above_the_minima_on_its_two_sides,_at_the_relaxations'_settings_eV": [0.18, 0.29]}}}, "run_times": ["r²SCAN+rVV10 relaxation and vibrations of the free gas, in VASP (5 atoms): 632 s on 16 vCPUs (Intel Xeon).", "single points in r²SCAN+rVV10, then rev-vdW-DF2, then r²SCAN, then PBE0-D3(BJ), in VASP, 16 runs (5 to 113 atoms): 166 to 2,408 s each on 16 vCPUs (AMD EPYC, Intel Xeon).", "r²SCAN+rVV10 relaxation of the film alone, in VASP, 7 runs (108 atoms): 182 to 678 s each on 16 vCPUs (AMD EPYC, Intel Xeon).", "the search for sites and paths with the learned potential PET-MAD-S 1.6, 5 runs (113 atoms): 1,048 to 8,189 s each on 16 vCPUs (AMD EPYC, Intel Xeon).", "r²SCAN+rVV10 relaxation of the gas at a site, in VASP, 20 runs (113 atoms): 146 to 761 s each on 16 vCPUs (AMD EPYC, Intel Xeon).", "r²SCAN+rVV10 search for the saddle at a top, in VASP, 14 runs (113 atoms): 338 to 1,370 s each on 16 vCPUs (AMD EPYC, Intel Xeon).", "r²SCAN+rVV10 relaxations from both sides of the highest top, in VASP, 5 runs (113 atoms): 1,045 to 1,950 s each on 16 vCPUs (AMD EPYC, Intel Xeon).", "single points in r²SCAN+rVV10, in VASP, 10 runs (108 atoms): 244 to 543 s each on 16 vCPUs (AMD EPYC, Intel Xeon).", "r²SCAN+rVV10 vibrations of the gas in the held film, in VASP, 10 runs (113 atoms): 1,103 to 1,860 s each on 16 vCPUs (AMD EPYC, Intel Xeon)."]}